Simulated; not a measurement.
{"formula": "Ti3TaAl2C2", "space_group": "P3m1", "property": "Bader charges", "method": {"name": "r²SCAN, with Bader's analysis of the density", "program": "our DFT code", "known_error": "In our tests on over 100 crystals, our DFT code's and VASP's mean charges of an element differed by 0.01 e in the median, and by about 0.3 e at most, in perchlorates, where our DFT code's match a calculation with all the electrons."}, "notes": ["Sites are numbered by element in the order of the structure's list, and are given only where an element's atoms differ by 0.05 e or more.", "A Bader charge is not an oxidation state: in a salt it's usually smaller, and in an alloy it also counts how the atoms share the space.", "Our own script averages the atoms' charges, and gives any maximum of the density on a bond between two like atoms of a non-metal or metalloid to those atoms.", "Electrons between the atoms, as in an electride, count as an atom's unless the density has a maximum there.", "The values leave out spin–orbit coupling."], "structure": {"cell": {"a": 3.052, "c": 13.804}, "sites": [["Ti", "1a", 0, 0, 0], ["Ti", "1a", 0, 0, 0.33], ["Ti", "1b", "1/3", "2/3", 0.4972], ["Ta", "1b", "1/3", "2/3", 0.8245], ["Al", "1a", 0, 0, 0.6605], ["Al", "1b", "1/3", "2/3", 0.1651], ["C", "1c", "2/3", "1/3", 0.4131], ["C", "1c", "2/3", "1/3", 0.9174]], "relaxed_in": "r²SCAN", "starting_structure": "a calculated one, made by putting other elements into a structure from the Materials Project or the Crystallography Open Database and relaxing it with the learned potential PET-OMat"}, "values": {"mean_charges_e": {"Ti": 1.44, "Ta": 1.02, "Al": -0.64, "C": -2.03}, "charges_of_unlike_sites_e": {"Al1": -0.47, "Al2": -0.82}, "mean_basin_volumes_Å3": {"Ti": 10.0, "Ta": 15.1, "Al": 20.8, "C": 12.3}}, "ground_state": {"method": "r²SCAN", "program": "our DFT code", "energy_above_hull_meV_per_atom": 2, "magnetic_order": "none"}, "run_times": {"this_property": ["Our DFT code, r²SCAN single point with Bader charges (8 atoms, 972 k-points): 26 s on 4 vCPUs (AMD EPYC)."]}}